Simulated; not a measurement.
{"kind": "the pinning of a ferroelectric domain wall by a point defect", "material": "Hf₀.₅Zr₀.₅O₂ (ordered, in planes that alternate along c)", "phase": "the polar orthorhombic phase (Pca2₁), with its long axis a, its polar and spacer layers of oxygen stacked along b, and its polar axis c. Its non-polar parent is taken as the cubic fluorite", "condition": "on its own relaxed lattice", "wall": "180° wall on (010), with the tetragonal pattern reversed and the polar layers in register, which is locally Pbca", "domains": "B is A under the operation (a,b,−c) about a cation's site of the cubic fluorite. The tetragonal pattern is the oxygen columns' alternating shift along a.", "route": "As the wall moves, the threefold oxygens pass through the cations' plane, into the next tetrahedron along c. A layer that is half switched shears towards the monoclinic phase, and isn't counted as a form of this wall.", "defect": "Bi in place of Hf, with a charge of −1", "site": "at (0, 0, 0) of the non-polar parent's cell", "method": "Plane-wave PAW DFT at 0 K, with no applied field and no zero-point energy, in our DFT code, whose builds are named with the runs below. The main method is r²SCAN+rVV10, on whose forces the structures were relaxed. The periodic cell has 168 sites and two walls, and is 35 Å long. Its vectors are held at the clean cell's, midway through a step. The defect repeats every 7.3 Å along the wall, one to 53 Å², and every energy is for that area. A uniform background balances its charge, with no correction. Its images make a charged sheet, whose field can attract a wall that is more polarisable than a domain. One wall was put at 4 places, 5.0 Å apart. At each, the defect began on its own site, wherever the switching had carried that, and its diffusion wasn't searched. Deep in a domain the defect lies 11.3 Å or more from either wall. Each time DFT relaxed it, the learned potential PET-MAD then relaxed 11 shaken copies, and DFT tried the lowest other forms that it found, and those from the wall's other places, if any. PET-MAD also relaxed up to 10 starts each time with one nearby oxygen moved by about 1 Å. DFT tried up to three low forms from those, and any like forms from the other places, short of a hop, which lowered none of the structures. A wall's stated distance leaves out any slide or lean of under a fifth of a step. At its lowest place, the host's moves and any empty site count from a clean cell whose wall lies only about there, which can shift them by 0.1 Å or more. A climbing elastic band joins each place to the next. It began on the clean wall's path, and on another too where PET-MAD found a lower one from other orders of the moving rows. The values in r²SCAN, PBEsol, LDA and HSE06 are single points on the main method's structures, stretched to each one's own lattice, which tend to agree better than separate relaxations would. Our DFT code's energies are on a shifted 2×2×1 k-mesh, at a cutoff of 540 eV (510 in HSE06). Its search for lower electronic states was on for each of those points, which were closed shells, without spin.", "numerical_checks": "For 55 cases in AlN, GaN and ZnO, a cell of 1.5 or 2 times the area, with longer columns, changed 54 bindings by 0.012 eV on average (7% of their mean size, and 0.15 eV at most, though some under 0.04 eV rose by half or more), and one by 0.22 eV, or 46% (GaN's N vacancy with a charge of +3, which took another form in the wider cell). But the barrier through the defect, less the clean wall's, fell in 46 of the 47 that have one, on average by about 100% of its mean size, and in nine enough to change its sign. For three defects in PbTiO₃, at 2.25 times the area, those two changes were 27% and 87%. For six at HfO₂'s Pbca wall, at twice the area, they were 7% and 104%, and for a charged vacancy the second changed sign. At another of HfO₂'s (010) walls three bindings fell by 8 to 38%, most for a charged vacancy that had held the wall partway through a step. So barriers, and such bindings, hold only for the cell that is named. Other walls of fluorites, and the niobates, hadn't been compared so. In 16 cases VASP's bindings on the same structures differed by 4% on average. Three times as many shaken copies changed none of 15 defects in AlN, HfO₂ and PbTiO₃ by over 1 meV, but shakes can miss a lower form altogether. Only fluorites can have had such starts, and the method says if they did. ", "series": ["The 180° wall on (010), with the tetragonal pattern reversed and the polar layers in register, which is locally Pbca, moving so that the threefold oxygens pass through the cations' plane, into the next tetrahedron along c, in Hf₀.₅Zr₀.₅O₂ (ordered, in planes that alternate along c), on its own relaxed lattice, with a defect at (0, 0, 0) of the non-polar parent's cell, in a supercell of 168 sites, changing the defect", "The 180° wall on (010), with the tetragonal pattern reversed and the polar layers in register, which is locally Pbca, moving so that the threefold oxygens pass through the cations' plane, into the next tetrahedron along c, with Bi in place of a cation, with a charge of −1, at (0, 0, 0) of the non-polar parent's cell, in a supercell of 168 sites, changing the crystal"], "lab_check": "No measured wall energy, barrier or binding energy was found for HfO₂ or ZrO₂, so these values are unchecked. Of the first twelve 180° walls calculated in Hf₀.₅Zr₀.₅O₂, the main method's lowest is the one that is locally Pbca, which is the one that has been imaged (PMC8814215). That is a weak test, since earlier calculations agree. A preprint's line scans find more La at two of HfO₂'s walls than in the domains (arXiv:2603.15041), and our mark, set beforehand, was that La paired with a vacancy binds by over 0.05 eV at more than half of the walls. It does so at four of the six that were calculated, one of them by only 0.07 eV, and the other two give no binding, since the vacancy hops. That too is weak, as it tests only a sign, and our rule for telling a hop was settled after those runs.", "frame": "The wall lies in the xy plane, with the domain A above it and B below, and a step moves it upwards, so that B grows. From the non-polar parent, A's cations are shifted against its anions towards +x, and B's towards −x, and at a 90° wall both towards +z as well. A row is a line of atoms along x.", "meanings": "The binding energy is how far the lowest of the wall's places lies below the defect deep in the domain that it prefers. It's about zero or negative for a defect that repels the wall. The highest climb is the largest rise from any place to a later one as the wall passes, where steps beyond those calculated are taken to have the clean barrier.", "binding_energy_eV": {"r²SCAN+rVV10": 0.07, "r²SCAN": 0.072, "PBEsol": 0.067, "LDA": 0.062, "HSE06": 0.076}, "energy_deep_in_B_less_that_deep_in_A_eV": {"r²SCAN+rVV10": 0.0, "r²SCAN": 0.0, "PBEsol": 0.0, "LDA": 0.001, "HSE06": 0.0}, "clean_wall's_barrier_eV": {"r²SCAN+rVV10": 0.743, "r²SCAN": 0.774, "PBEsol": 0.729, "LDA": 0.766, "HSE06": 0.849}, "barrier_of_the_step_through_the_defect_upwards_and_downwards_eV": {"r²SCAN+rVV10": [0.864, 0.788], "r²SCAN": [0.911, 0.845], "PBEsol": [0.84, 0.774], "LDA": [0.851, 0.78], "HSE06": [0.987, 0.928]}, "highest_climb_to_pass_the_defect_upwards_and_downwards_eV": {"r²SCAN+rVV10": [0.895, 0.825], "r²SCAN": [0.92, 0.848], "PBEsol": [0.871, 0.804], "LDA": [0.914, 0.851], "HSE06": [0.995, 0.928]}, "agreement": "The methods agree on the sign of the defect's binding energy to the wall, and span 18% of the largest value. The methods agree on the sign of the barrier of the step through the defect, as the mean of its two directions, less the clean wall's, and span 55% of the largest value. The methods agree on the sign of the highest climb to pass the defect, in the harder direction, less the clean wall's barrier, and span 7% of the largest value.", "as_the_wall_passes": {"states": ["defect deep in A", "wall 8.8 Å below the defect", "top of band 1", "wall 3.8 Å below the defect", "top of band 2", "wall 1.2 Å above the defect", "top of band 3", "wall 6.3 Å above the defect", "defect deep in B"], "energies_eV": {"r²SCAN+rVV10": [0.0, -0.007, 0.653, -0.07, 0.794, 0.006, 0.825, 0.004, 0.0], "r²SCAN": [0.0, -0.008, 0.683, -0.072, 0.839, -0.007, 0.847, 0.003, 0.0], "PBEsol": [0.0, -0.006, 0.645, -0.067, 0.773, -0.002, 0.804, 0.004, 0.0], "LDA": [0.0, -0.005, 0.684, -0.062, 0.789, 0.009, 0.851, 0.006, 0.001], "HSE06": [0.0, -0.008, 0.757, -0.076, 0.911, -0.017, 0.92, 0.003, 0.0]}}, "in_r²SCAN+rVV10": {"clean_wall_energy_mJ_per_m2": -31, "single_domain": {"lattice_Å": {"a": 5.251, "b": 5.039, "c": 5.063}, "change_of_polarisation_as_the_wall_passes_by_Berry_phases_µC_per_cm2": 134.4}, "deep_in_A": {"Bi in place of Hf": {"distances_to_the_nearest_counter_ions_Å": [2.19, 2.29, 2.29, 2.29, 2.41, 2.44, 2.44, 3.15], "Bader_charge": 2.05}, "furthest_move_of_a_host_atom": "O, by 0.27 Å"}, "deep_in_B": {"Bi in place of Hf": {"distances_to_the_nearest_counter_ions_Å": [2.19, 2.29, 2.29, 2.29, 2.41, 2.44, 2.44, 3.15], "Bader_charge": 2.05}, "furthest_move_of_a_host_atom": "O, by 0.27 Å"}, "at_the_lowest_of_the_wall's_places": {"Bi in place of Hf": {"distances_to_the_nearest_counter_ions_Å": [2.21, 2.28, 2.3, 2.3, 2.41, 2.44, 2.45, 3.2], "Bader_charge": 2.04}, "furthest_move_of_a_host_atom": "O, by 0.30 Å"}}, "from_the_last_filled_level_to_the_first_empty_one_on_the_k-mesh_deep_in_A_deep_in_B_and_at_the_lowest_place_eV": {"about": "The charged sheet bends the bands across this cell, which can narrow these by 1 eV or more, and in a squat cell its images can widen them. So they're neither the crystal's gap nor a lone defect's level.", "r²SCAN+rVV10": [3.19, 3.19, 3.23], "HSE06": [4.02, 4.02, 4.06], "with_the_walls_and_no_defect": {"r²SCAN+rVV10": 4.6, "HSE06": 5.72}}, "structure_in_r²SCAN+rVV10": {"about": "The atoms within 3.9 Å of the defect at the lowest of the wall's places, in Å from it.", "atoms": ["Bi 0.000 0.000 0.000", "O 0.714 -0.806 -1.926", "O 0.740 1.941 -0.940", "O -1.311 -1.484 1.167", "O -2.056 0.542 -0.880", "O -1.302 1.307 1.547", "O 1.359 1.230 1.611", "O 1.350 -1.639 1.220", "O -1.798 -2.064 -1.654", "O 3.181 0.514 -0.877", "Zr -2.524 2.330 0.115", "Zr 2.565 2.319 0.116", "Zr -2.518 -0.302 2.443", "O 0.602 -3.364 -0.862", "Zr 2.552 -0.304 2.446", "Hf 0.007 -2.630 2.462", "Hf 0.034 2.674 2.429", "O 0.688 -0.840 3.468", "Zr -2.510 -0.329 -2.634", "Hf 0.044 -2.596 -2.657", "Zr 2.602 -0.332 -2.636", "Hf 0.041 2.680 -2.645", "Zr -2.498 -2.932 0.116", "Zr 2.539 -2.921 0.115"]}, "run_times": ["r²SCAN+rVV10 relaxation of the unit cell in our DFT code, with starts or steps proposed by the learned potential PET-MAD, and its Berry phases (12 atoms): 55 s on 8 vCPUs (AMD EPYC).", "r²SCAN+rVV10 relaxations and elastic bands of a clean wall in our DFT code, with starts or steps proposed by the learned potential PET-MAD (84 atoms): 2,424 s on 8 vCPUs (AMD EPYC).", "r²SCAN+rVV10 single points in our DFT code, with a search for lower electronic states (84 atoms): 437 s on 8 vCPUs (AMD EPYC).", "r²SCAN+rVV10 relaxations and elastic bands of the clean wall in the defect's cell, in our DFT code, with starts or steps proposed by the learned potential PET-MAD (168 atoms): 2,375 s on 16 vCPUs (AMD EPYC).", "r²SCAN+rVV10 relaxations of the defect with the wall at one place, in our DFT code, with starts or steps proposed by the learned potential PET-MAD, 6 runs (168 atoms): 195 to 501 s each on 16 vCPUs (AMD EPYC, Intel Xeon).", "r²SCAN+rVV10 relaxations in our DFT code, where the defect's forms at the wall's places differed, from each other's: 10 s on 16 vCPUs (AMD EPYC).", "a search by the learned potential PET-MAD for forms of the defect with one anion moved far, and r²SCAN+rVV10 relaxations in our DFT code of any low ones, 6 runs: 77 to 157 s each on 16 vCPUs (Intel Xeon).", "r²SCAN+rVV10 elastic bands of one step of the wall, in our DFT code, with starts or steps proposed by the learned potential PET-MAD, 3 runs (168 atoms): 965 to 1,478 s each on 16 vCPUs (AMD EPYC, Intel Xeon).", "r²SCAN+rVV10 single points in our DFT code, with a search for lower electronic states, 2 runs (168 atoms): 890 to 2,418 s each on 16 vCPUs (AMD EPYC, Intel Xeon).", "r²SCAN relaxation of the unit cell in our DFT code, with starts or steps proposed by the learned potential PET-MAD, and its Berry phases (12 atoms): 61 s on 8 vCPUs (AMD EPYC).", "r²SCAN single points in our DFT code, with a search for lower electronic states, 2 runs (168 atoms): 510 to 1,354 s each on 16 vCPUs (AMD EPYC).", "PBEsol relaxation of the unit cell in our DFT code, with starts or steps proposed by the learned potential PET-MAD, and its Berry phases (12 atoms): 62 s on 8 vCPUs (AMD EPYC).", "PBEsol single points in our DFT code, with a search for lower electronic states, 2 runs (168 atoms): 117 to 305 s each on 16 vCPUs (AMD EPYC, Intel Xeon).", "LDA relaxation of the unit cell in our DFT code, with starts or steps proposed by the learned potential PET-MAD, and its Berry phases (12 atoms): 55 s on 8 vCPUs (AMD EPYC).", "LDA single points in our DFT code, with a search for lower electronic states, 2 runs (168 atoms): 130 to 764 s each on 16 vCPUs (AMD EPYC, Intel Xeon).", "HSE06 relaxation of the unit cell in our DFT code, with starts or steps proposed by the learned potential PET-MAD (12 atoms): 60 s on 8 vCPUs (AMD EPYC).", "HSE06 single points in our DFT code, with a search for lower electronic states (168 atoms): 93 s on one H200.", "HSE06 single points in our DFT code, with a search for lower electronic states (168 atoms): 7,940 s on 16 vCPUs (AMD EPYC)."]}